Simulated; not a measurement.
{"formula": "HfTaV4", "space_group": "F-43m", "property": "plasma frequency and Fermi velocity", "method": {"name": "r²SCAN", "program": "The DFT code and BoltzTraP2 26.3.1", "known_error": "In our tests on 28 metals, its plasma frequencies missed the measured ones by 13% in the median and were mostly too high, most of all in the magnets Fe and FeSn, at 1.7 and 2.6 times the measured."}, "notes": ["BoltzTraP2 interpolated the bands from 195 irreducible k-points. The sums over the Fermi surface are at 300 K, without spin–orbit coupling. The plasma frequency is Drude's, unscreened. All electrons are taken to have one mean free path λ, which isn't calculated. Correlations that make electrons heavier are left out.", "These are the figures of the magnetic order that is given, and can change much with that order."], "caution": "The crystal's structure or ground state is in some doubt; see the notes after the results.", "structure": {"cell": {"a": 7.2}, "sites": [["Hf", "4a", 0, 0, 0], ["Ta", "4c", 0.25, 0.25, 0.25], ["V", "16e", 0.625, 0.625, 0.625]], "relaxed_in": "r²SCAN", "starting_structure": "a calculated one from the Materials Project"}, "values": {"plasma_frequency_eV": 3.19, "rms_fermi_velocity_1e5_m_per_s": 2.04, "resistivity_times_mean_free_path_1e-16_ohm_m2": 12.1, "spin_polarisation_of_current_percent": 9}, "ground_state": {"method": "r²SCAN", "program": "dft", "energy_above_hull_meV_per_atom": 48, "magnetic_order": "ferromagnetic", "kind_of_order_is_decided_in_this_method": false}, "notes_on_the_results": {"notes": ["The mean plasma frequency is 2.36 eV for the majority spin and 2.15 eV for the minority spin, which add in squares. In these sums the two spins have 0.28 and 1.17 states per eV and atom, with root-mean-square velocities of 3.41 and 1.53 × 10⁵ m/s. With one relaxation time, the current's spin polarisation is 9%, in favour of the majority spin.", "The remaining notes are on the crystal's structure and ground state.", "The magnetic order is undecided, since the lowest states are too close to rank with confidence. DFT often gives a metal weak moments that the real one lacks, so this one's may not be real."]}, "run_times": {"this_property": ["r²SCAN single point with band energies, 2 runs (6 atoms, 1,024 k-points, spin-polarised): 23 s (bands at 35 k-points) and 29 s (bands at 84 k-points) on 4 vCPUs (AMD EPYC).", "r²SCAN single point with band energies, 3 runs (6 atoms, 1,024 k-points, spin-polarised): from 15 s (bands at 195 k-points) to 35 s (bands at 320 k-points) on 16 vCPUs (AMD EPYC), summing to 71 s.", "BoltzTraP2, band interpolation and Boltzmann transport, 3 runs (6 atoms): from 9 s (14 bands, 35 irreducible k-points) to 12 s (15 bands, 195 irreducible k-points) on 4 vCPUs (AMD EPYC), summing to 32 s.", "Together these used 25 vCPU-minutes."]}}